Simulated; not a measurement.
{"formula": "C26H38N4O8P2", "space_group": "P-1", "property": "relaxed structure and formation energy", "method": {"name": "r²SCAN+rVV10", "program": "dft", "known_error": "On molecular and organic crystals with hydrogen in our tests, none with a Hubbard U, it put 14 formation energies 0.1 eV per atom below their measured enthalpies, and made volumes 5% too small, on average. Its competing phases and elements may have used any of our builds. Put on one zero, their energies agreed within 0.13 meV per atom in nine of ten, but about one magnetic run in fifty ended in another state."}, "notes": ["The hull is built from a list of measured and predicted phases of these elements, in the same method. Most of those were relaxed by a learned potential and then loosely by DFT, which in a few left the potential's cell as it was.", "The formation energy leaves out zero-point energy, which matters with so much hydrogen, and in our tests those of compounds rich in N–H bonds lay 0.06 to 0.19 eV per atom below their measured enthalpies.", "The cohesive energy is relative to free atoms, and not to free molecules.", "An organic compound can lie far above the hull and still keep, since its bonds change only over high barriers.", "The groups are judged by their atoms' distances, and leave out bonds to metals.", "A label such as C1 counts that element's sites, in the structure's order.", "The formation energy is relative to graphite, H₂ molecules, black P (measured enthalpies usually start from red P or else from white P, which lies higher), O₂ molecules and N₂ molecules.", "Our list of phases has no other structure of this formula, so none was compared.", "In a crystal of molecules, the gap in r²SCAN+rVV10 was typically 35 to 45% narrower than by G₀W₀ in our tests."], "structure": {"cell": {"a": 6.938, "b": 9.92, "c": 10.387, "alpha": 99.57, "beta": 95.45, "gamma": 108.42}, "sites": [["C", "2i", 0.0033, 0.3082, 0.4766], ["C", "2i", 0.06, 0.5689, 0.4877], ["C", "2i", 0.106, 0.8365, 0.4927], ["C", "2i", 0.1753, 0.3233, 0.4161], ["C", "2i", 0.2265, 0.3048, 0.9863], ["C", "2i", 0.2367, 0.5784, 0.4272], ["C", "2i", 0.2356, 0.4432, 0.0375], ["C", "2i", 0.2564, 0.5469, 0.9556], ["C", "2i", 0.262, 0.3594, 0.7768], ["C", "2i", 0.268, 0.4986, 0.8206], ["C", "2i", 0.2584, 0.7304, 0.1419], ["C", "2i", 0.2741, 0.785, 0.9154], ["C", "2i", 0.2911, 0.4576, 0.3912], ["H", "2i", -0.0071, 0.8887, 0.4716], ["H", "2i", 0.0633, 0.0507, 0.2024], ["H", "2i", 0.1265, 0.6564, 0.1732], ["H", "2i", 0.1817, 0.8276, 0.4055], ["H", "2i", 0.1479, 0.7397, 0.8321], ["H", "2i", 0.2087, 0.2217, 0.0452], ["H", "2i", 0.2255, 0.2308, 0.3909], ["H", "2i", 0.2253, 0.471, 0.1411], ["H", "2i", 0.2312, 0.1573, 0.8184], ["H", "2i", 0.2743, 0.3179, 0.6759], ["H", "2i", 0.2595, 0.8835, 0.9706], ["H", "2i", 0.2452, 0.838, 0.157], ["H", "2i", 0.2838, 0.5705, 0.7516], ["H", "2i", 0.2966, 0.0701, 0.2328], ["H", "2i", 0.3328, 0.6821, 0.412], ["H", "2i", 0.3978, 0.7353, 0.204], ["H", "2i", 0.4282, 0.4658, 0.3465], ["H", "2i", 0.4193, 0.8129, 0.8762], ["H", "2i", 0.4238, 0.1035, 0.4869], ["P", "2i", 0.2995, 0.964, 0.626], ["O", "2i", 0.1859, 0.0573, 0.1617], ["O", "2i", 0.2038, 0.9925, 0.7472], ["O", "2i", 0.3619, 0.1108, 0.5719], ["O", "2i", 0.4818, 0.9116, 0.6416], ["N", "2i", 0.2405, 0.2645, 0.8578], ["N", "2i", 0.2646, 0.6829, 1.0028]], "relaxed_in": "r²SCAN+rVV10", "before_relaxation": {"source": "a measured one from the Crystallography Open Database", "space_group": "P-1", "cell": {"a": 7.196, "b": 10.016, "c": 10.432, "alpha": 99.98, "beta": 93.83, "gamma": 109.51}, "sites": [["C", "2i", 0.004, 0.3106, 0.4768], ["C", "2i", 0.0584, 0.5683, 0.4889], ["C", "2i", 0.1075, 0.8355, 0.4936], ["C", "2i", 0.1735, 0.3298, 0.4215], ["C", "2i", 0.2269, 0.3023, 0.9846], ["C", "2i", 0.2339, 0.5798, 0.4307], ["C", "2i", 0.2366, 0.4389, 0.0321], ["C", "2i", 0.2578, 0.5391, 0.9506], ["C", "2i", 0.2594, 0.3504, 0.776], ["C", "2i", 0.2665, 0.4867, 0.8171], ["C", "2i", 0.2679, 0.7293, 0.1324], ["C", "2i", 0.2832, 0.7756, 0.9081], ["C", "2i", 0.2875, 0.4628, 0.3977], ["H", "2i", 0.0109, 0.8787, 0.4708], ["H", "2i", 0.085, 0.049, 0.196], ["H", "2i", 0.1491, 0.67, 0.1601], ["H", "2i", 0.1721, 0.8199, 0.4166], ["H", "2i", 0.1791, 0.7317, 0.8352], ["H", "2i", 0.2118, 0.2377, 0.0406], ["H", "2i", 0.2147, 0.2512, 0.3987], ["H", "2i", 0.2291, 0.4672, 0.1208], ["H", "2i", 0.231, 0.16, 0.824], ["H", "2i", 0.2691, 0.319, 0.6883], ["H", "2i", 0.2692, 0.8622, 0.9553], ["H", "2i", 0.271, 0.8273, 0.1451], ["H", "2i", 0.2772, 0.5472, 0.7574], ["H", "2i", 0.288, 0.075, 0.236], ["H", "2i", 0.3127, 0.6686, 0.4152], ["H", "2i", 0.3823, 0.7264, 0.1831], ["H", "2i", 0.4022, 0.4716, 0.3586], ["H", "2i", 0.41, 0.7995, 0.8764], ["H", "2i", 0.414, 0.098, 0.493], ["P", "2i", 0.2917, 0.9638, 0.6211], ["O", "2i", 0.1942, 0.0582, 0.1695], ["O", "2i", 0.2, 0.9912, 0.7421], ["O", "2i", 0.3581, 0.1045, 0.5657], ["O", "2i", 0.4643, 0.9104, 0.6378], ["N", "2i", 0.2389, 0.2586, 0.8569], ["N", "2i", 0.2701, 0.6755, 0.9948]]}}, "values": {"formation_energy_eV_per_atom": -0.385, "energy_above_hull_meV_per_atom": 147, "cohesive_energy_eV_per_atom": 4.72, "band_gap_eV": 3.07, "gap_is_direct": false, "least_direct_gap_eV": 3.11, "density_g_per_cm3": 1.5, "volume_Å3_per_atom": 8.47, "magnetic_order": "none", "covalent_groups_of_non_metals_per_formula_unit": {"C12H12O6P2": 1, "C7H11N2": 2, "H2O": 2}, "dimensions_of_bonding": 0, "is_polar": false, "nearest_neighbours_Å": {"H–O": 0.97, "H–N": 1.05, "C–H": 1.08, "C–N": 1.34, "C–C": 1.37, "P–O": 1.51}, "neighbours": {"C1 and C2": "3 C at 1.38 to 1.50 Å", "C3": "2 H at 1.09 Å (107° apart), 1 C at 1.50 Å and 1 P at 1.82 Å (C–C–P 115°)", "C4, C6, C7, C10 and C13": "1 H at 1.08 Å and 2 C at 1.37 to 1.42 Å (C–C–C 120 to 121°)", "C5 and C9": "1 H at 1.08 to 1.09 Å, 1 N at 1.35 Å and 1 C at 1.37 Å (N–C–C 121 to 122°)", "C8": "1 N at 1.34 Å and 2 C at 1.42 Å", "C11 and C12": "3 H at 1.09 Å and 1 N at 1.45 to 1.46 Å", "H1, H3, H4, H5, H6, H7, H8, H10, H11, H12, H13, H15, H16, H17 and H18": "1 C at 1.08 to 1.09 Å", "H2 and H14": "1 O at 0.97 to 0.98 Å, facing 1 O at 1.86 to 1.91 Å (O–H···O 169 to 175°)", "H9": "1 N at 1.05 Å, facing 1 O at 1.62 Å (N–H···O 175°)", "H19": "1 O at 1.02 Å, facing 1 O at 1.55 Å (O–H···O 178°)", "P": "3 O (1 at 1.51, 1 at 1.52 and 1 at 1.59 Å) and 1 C at 1.82 Å", "O1": "2 H at 0.97 and 0.98 Å (107° apart)", "O2 and O4": "1 P at 1.51 to 1.52 Å", "O3": "1 H at 1.02 Å and 1 P at 1.59 Å", "N1": "1 H at 1.05 Å and 2 C at 1.35 Å (C–N–C 121°)", "N2": "3 C (1 at 1.34, 1 at 1.45 and 1 at 1.46 Å)"}, "lowest_mixture_of_other_formulas": [{"formula": "(NH4)2HPO4", "space_group": "P2_1/c", "share_of_atoms": 0.41, "formation_energy_eV_per_atom": -1.097, "structure_is_from": "the Materials Project"}, {"formula": "CH4", "space_group": "I-43m", "share_of_atoms": 0.321, "formation_energy_eV_per_atom": -0.258, "structure_is_from": "the Materials Project"}, {"formula": "C", "share_of_atoms": 0.269}], "energy_above_that_mixture_meV_per_atom": 147}, "measured": ["Measured at 295 K: a = 7.196 Å, b = 10.016 Å, c = 10.432 Å, α = 99.98°, β = 93.83° and γ = 109.51° (Crystal Growth & Design, 2013; COD 4508216). The relaxed volume is 4.5% smaller. In the measured cell, the relaxed fractional coordinates put every atom but H within 0.15 Å of its measured place, and every H within 0.28 Å. A measured place of H is often rough, above all where it was found with X-rays, which hardly see H and put it too near the atom that it is bonded to."], "notes_on_the_results": {"notes": ["DFT reaches this structure both by itself and after a learned potential has taken the relaxation's first steps. No distortion of lower symmetry was looked for, except any that an order of spins or orbitals brings, so the crystal may be unstable against one.", "The strongest bonds, judged by their lengths, form separate C₁₂H₁₂P₂O₆, C₇H₁₁N₂ and H₂O groups, and the shortest contact between those is H–O at 1.55 Å. That joins two of one kind of part, and not parts of different kinds. Between atoms other than H it is O–O at 2.57 Å.", "No moments survive from a start with parallel spins.", "The band gap is indirect, from the zone-boundary point k = (0, 0, 0.5) to the zone-boundary point k = (0.5, −0.5, 0). The least direct gap lies at the zone-boundary point k = (0.5, 0, 0). Here k is in the reciprocal axes of the conventional cell."]}, "run_times": {"relaxation_and_ground_state": ["The learned potential PET-MAD, first guess at the structure, which DFT may not use (78 atoms): 63 s on 4 vCPUs (AMD EPYC).", "r²SCAN+rVV10 single point, 2 runs (78 atoms, 18 k-points, spin-polarised): 12 to 25 s each on 16 vCPUs.", "r²SCAN+rVV10 relaxation, 3 runs (78 atoms): from 42 s (72 k-points, 2 steps) to 55 s (18 k-points, 13 steps) on 16 vCPUs (Intel Xeon), summing to 2.4 min.", "r²SCAN+rVV10 single point with band energies, 2 runs (78 atoms, 16 k-points): 27 s (bands at 87 k-points) and 27 s (bands at 67 k-points) on 16 vCPUs (AMD EPYC).", "Together these used 67 vCPU-minutes."]}}